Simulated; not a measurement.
{"formula": "CoNi3", "space_group": "Pmm2", "property": "magnetic ground state among collinear orders", "method": {"name": "r²SCAN", "program": "dft", "known_error": "On metals of V to Ni other than oxides and halides in our tests, it told rightly whether a magnet has a net moment or is an antiferromagnet in 82 of 96, made strong magnets' net moments 14% too large on average, and gave moments to 13 of 22 that have no magnetic order. Its competing phases and elements may have used any of our builds. Put on one zero, their energies agreed within 0.13 meV per atom in nine of ten, but about one magnetic run in fifty ended in another state."}, "notes": ["The moments are spins alone, and a site's is that within a sphere whose radius is about 0.4 of its atom's shortest bond.", "A label such as Ni1 counts that element's sites, in the structure's order.", "Moments that are too large can reverse the polarisation's sign, as they do in iron.", "r²SCAN puts the magnetic metals Cr, Fe and Co too low in energy beside many of their compounds, so one that has been made can seem unstable, most of all where that element is among its competing phases.", "In our tests r²SCAN made most magnetic metals' net moments too large, a few by over half. A weak moment can be several times too large, and even a large one may not be real."], "caution": "Some of these results are doubtful; see the notes after them.", "values": {"magnetic_order": "ferromagnetic", "kind_of_order_is_decided_in_this_method": true, "net_moment_μB_per_formula_unit": 4.09, "magnetisation_T": 1.13, "site_moments_μB": {"Co": 2.04, "Ni1": 0.78, "Ni2": 0.79, "Ni3": 0.81}, "spin_polarisation_at_fermi_level_percent": -79, "list_of_orders": [{"order": "parallel spins", "energy_meV_per_magnetic_atom": 0}, {"order": "spins opposed in none of the Co–Ni1 pairs at 2.45 Å, none of the Co–Co pairs at 2.45 Å and half of the Ni1–Ni3 pairs at 2.47 Å (0.7 μB on only 2/3 of the Ni)", "energy_meV_per_magnetic_atom": 67}, {"order": "spins opposed in half of the Co–Ni1 pairs at 2.45 Å, half of the Ni2–Ni3 pairs at 2.45 Å, none of the Co–Co pairs at 2.45 Å and none of the Ni1–Ni3 pairs at 2.47 Å (0.5 μB on Ni)", "energy_meV_per_magnetic_atom": 81}]}, "measured": ["Measured on Ni3Co (Fm-3m): ordered moment 1.9 μB (for Co, neutron diffraction).", "Measured on CoNi3 (alloy, Fm-3m): ordered moment 1.9 μB (for Co, neutron diffuse scattering).", "Measured on CoNi3 (alloy, Fm-3m): saturation moment per atom 0.9625 μB (magnetic induction).", "Measured on Ni3Co (Fm-3m): saturation moment per atom 0.9 μB (extrapolated to 0 K and infinite field, magnetic induction).", "Measured on Co0.25Ni0.75 (alloy, fcc, Fm-3m): saturation moment per atom 0.876 μB (298 K)."], "structure": {"cell": {"a": 2.452, "b": 4.018, "c": 4.29}, "sites": [["Co", "1a", 0, 0, 0], ["Ni", "1b", 0, 0.5, 0.3256], ["Ni", "1c", 0.5, 0, 0.4986], ["Ni", "1d", 0.5, 0.5, 0.8252]], "relaxed_in": "r²SCAN", "starting_structure": "a calculated one from the Alexandria database"}, "ground_state": {"method": "r²SCAN", "program": "dft", "energy_above_hull_meV_per_atom": 36}, "notes_on_the_results": {"notes": ["By their coarse meshes of k-points, the list's energies can be several meV off.", "The polarisation is averaged over about 0.1 eV, and is negative since it favours the minority spin.", "Another structure of this formula, one built by analogy with a form of CoPt₃, in space group R-3m, lies 21 meV per atom below the crystal.", "This is the lowest state found from 33 collinear starts. The list's distances and energies, per Co or Ni atom, are from rougher runs with fewer k-points, on the structure relaxed from parallel spins. With the two compared states relaxed and with the full k-points, the best other state lies 64 meV per Co or Ni atom higher. The list leaves out further states, from +114 up."]}}